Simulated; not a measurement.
{"series": "Pt(CH2)* → Pt* + CH2*, on the clean faces of conductors", "what_changes": "the face", "about": "These values are gathered from the members' own records, and the series may have further members that aren't given here. A pair of members is compared in the methods that have both. The methods disagree on it if two put it in opposite orders, each by more than any stated margin, and it's otherwise too close to tell if one is within that margin. Signs are counted likewise. A percentage is null where the mean size is within the margin. Agreement between methods doesn't show that they're right.", "quantities": [{"quantity": "the reaction's energy, in eV", "methods_and_checks": ["Plane-wave PAW DFT. rev-vdW-DF2 made the structures and vibrations, from starts that learned potentials proposed, and r²SCAN+rVV10, optB88-vdW and RPBE are single points on those structures. optB88-vdW is close kin to rev-vdW-DF2, so their agreement shows little, and RPBE has no dispersion, so it binds large fragments too weakly. A star marks what is adsorbed. Each fragment is alone in its cell on a clean face, where a film that grows is crowded and rough. Energies are electronic, with no zero-point energy unless they say so. Against 9 binding energies of H, O and small molecules on Ru, Rh and Ir, derived from measurements, the mean absolute error was 0.33 eV (29% of the mean size) in rev-vdW-DF2, 0.49 (43%) in r²SCAN+rVV10, 0.33 (29%) in optB88-vdW and 0.29 (25%) in RPBE. In rev-vdW-DF2, all of them were too strong. RPBE's error is mostly that of NH₃ and two alkanes, which it binds too weakly or not at all. In rev-vdW-DF2, 7 differences between them of over 0.2 eV (0.61 on average) were 25% off, and 100% had the right sign. So rev-vdW-DF2 missed our pass mark (0.2 eV and 25%, with differences under 50% off and 85% right in sign). Trends between faces are barely tested. No measured case had a halogen, a precursor or a large ligand, or was on Mo or a compound. In all 26 whole reactions that were checked against tabulated enthalpies (of metal halides, carbonyls and RuO₄), all four methods put the way from the gaseous precursor to the film too far uphill, by a mean 1.6 to 1.9 eV a molecule (47% to 57% of the mean size). Their spread doesn't show this error, and how it's shared among the steps is unknown."], "members": [{"member": "Pt(111)", "rev-vdW-DF2": 0.28, "r²SCAN+rVV10": 0.26, "optB88-vdW": 0.29, "RPBE": 0.33}, {"member": "PtSi(011)", "rev-vdW-DF2": 0.29, "r²SCAN+rVV10": 0.27, "optB88-vdW": 0.28, "RPBE": 0.37}], "agreement": {"margin": 0.05, "all methods but RPBE": {"on_each_member's_sign": {"agree": 2, "disagree": 0}, "on_each_pair's_order": {"agree": 0, "disagree": 0, "too_close_to_tell": 1}}, "all methods": {"on_each_member's_sign": {"agree": 2, "disagree": 0}, "on_each_pair's_order": {"agree": 0, "disagree": 0, "too_close_to_tell": 1}}, "r²SCAN+rVV10 against rev-vdW-DF2": {"on_each_member's_sign": {"agree": 2, "disagree": 0}, "on_each_pair's_order": {"agree": 0, "disagree": 0, "too_close_to_tell": 1}, "mean_difference": -0.02, "mean_absolute_difference_as_percent_of_the_mean_size": 7.0, "mean_absolute_difference_in_changes_between_members_as_percent_of_their_mean_size": null}, "optB88-vdW against rev-vdW-DF2": {"on_each_member's_sign": {"agree": 2, "disagree": 0}, "on_each_pair's_order": {"agree": 0, "disagree": 0, "too_close_to_tell": 1}, "mean_difference": 0.0, "mean_absolute_difference_as_percent_of_the_mean_size": 3.5, "mean_absolute_difference_in_changes_between_members_as_percent_of_their_mean_size": null}, "RPBE against rev-vdW-DF2": {"on_each_member's_sign": {"agree": 2, "disagree": 0}, "on_each_pair's_order": {"agree": 0, "disagree": 0, "too_close_to_tell": 1}, "mean_difference": 0.065, "mean_absolute_difference_as_percent_of_the_mean_size": 22.8, "mean_absolute_difference_in_changes_between_members_as_percent_of_their_mean_size": null}}}, {"quantity": "the barrier, as the rise from the reactants to the highest of them, the top and the products, in eV", "methods_and_checks": ["Plane-wave PAW DFT. rev-vdW-DF2 made the structures and vibrations, from starts that learned potentials proposed, and r²SCAN+rVV10, optB88-vdW and RPBE are single points on those structures. optB88-vdW is close kin to rev-vdW-DF2, so their agreement shows little, and RPBE has no dispersion, so it binds large fragments too weakly. A star marks what is adsorbed. Each fragment is alone in its cell on a clean face, where a film that grows is crowded and rough. Energies are electronic, with no zero-point energy unless they say so. Against 15 barriers of small molecules on Ru, Rh, Ir and NiAl, derived from measurements (three are those of functionals that match molecular beams, one of them RPBE), the mean absolute error was 0.41 eV (46% of the mean size) in rev-vdW-DF2, 0.50 (55%) in r²SCAN+rVV10, 0.35 (39%) in optB88-vdW and 0.16 (18%) in RPBE. On average rev-vdW-DF2 put the 7 from the gas 0.56 eV (77%) too low, the 5 splittings on the surface 0.29 eV (31%) too low and the 3 recombinations 0.28 eV (22%) too high. In rev-vdW-DF2, 29 differences between them of over 0.2 eV (0.87 on average) were 58% off, and 86% had the right sign. So rev-vdW-DF2 missed our pass mark (0.2 eV and 25%, with differences under 50% off and 85% right in sign). RPBE met it. Trends between faces are barely tested. No measured case had a halogen, a precursor or a large ligand, or was on Mo or a silicide. In all 26 whole reactions that were checked against tabulated enthalpies (of metal halides, carbonyls and RuO₄), all four methods put the way from the gaseous precursor to the film too far uphill, by a mean 1.6 to 1.9 eV a molecule (47% to 57% of the mean size). Their spread doesn't show this error, and how it's shared among the steps is unknown."], "members": [{"member": "Pt(111)", "rev-vdW-DF2": 0.74, "r²SCAN+rVV10": 0.79, "optB88-vdW": 0.76, "RPBE": 0.82}, {"member": "PtSi(011)", "note": "On a rigid slab the saddle has no imaginary mode, so its lowest one is left out of the rates.", "rev-vdW-DF2": 0.51, "r²SCAN+rVV10": 0.5, "optB88-vdW": 0.48, "RPBE": 0.54}], "agreement": {"margin": 0.05, "all methods but RPBE": {"on_each_member's_sign": {"agree": 2, "disagree": 0}, "on_each_pair's_order": {"agree": 1, "disagree": 0}}, "all methods": {"on_each_member's_sign": {"agree": 2, "disagree": 0}, "on_each_pair's_order": {"agree": 1, "disagree": 0}}, "r²SCAN+rVV10 against rev-vdW-DF2": {"on_each_member's_sign": {"agree": 2, "disagree": 0}, "on_each_pair's_order": {"agree": 1, "disagree": 0}, "mean_difference": 0.02, "mean_absolute_difference_as_percent_of_the_mean_size": 4.8, "mean_absolute_difference_in_changes_between_members_as_percent_of_their_mean_size": 26.1}, "optB88-vdW against rev-vdW-DF2": {"on_each_member's_sign": {"agree": 2, "disagree": 0}, "on_each_pair's_order": {"agree": 1, "disagree": 0}, "mean_difference": -0.005, "mean_absolute_difference_as_percent_of_the_mean_size": 4.0, "mean_absolute_difference_in_changes_between_members_as_percent_of_their_mean_size": 21.7}, "RPBE against rev-vdW-DF2": {"on_each_member's_sign": {"agree": 2, "disagree": 0}, "on_each_pair's_order": {"agree": 1, "disagree": 0}, "mean_difference": 0.055, "mean_absolute_difference_as_percent_of_the_mean_size": 8.8, "mean_absolute_difference_in_changes_between_members_as_percent_of_their_mean_size": 21.7}}}]}